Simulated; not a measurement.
{"formula": "SrY4S5", "space_group": "C2/m", "property": "optical response and colour of a metal", "method": {"name": "r²SCAN", "program": "dft", "known_error": "In our tests on 21 metals, its reflectance near 633 nm missed the measured one by 4 percentage points in the median, but by 19 to 28 in copper, TiN and AuAl₂, and in an earlier test by 38 in VN."}, "notes": ["The spectrum is that of independent particles, without local fields or spin–orbit coupling. The free electrons' damping isn't calculated, but taken as 0.1 eV. The transitions between bands are smeared by 0.1 eV, and their lifetimes, which would smooth peaks and dips, are left out.", "A reflectance is a flat surface's at normal incidence, and the colour is that of its mirror reflection in daylight. They and ε are means over polarisations. The film is free-standing and has that mean ε, and the sunlight is AM1.5G. The sphere is far smaller than the wavelength, and a value for a range is a mean over photon energy. The dip is the lowest clear local minimum from 390 to 750 nm, and its place is only rough.", "The lowest plasmon is taken as the first energy at which ε₁ rises through zero with an ε₂ under 2, or under 5 if that zero is sharp. The strongest peak of energy loss can lie far higher."], "structure": {"cell": {"a": 13.189, "b": 3.955, "c": 9.745, "beta": 119.55}, "sites": [["Sr", "2a", 0, 0, 0], ["Y", "4i", 0.1973, 0, 0.7863], ["Y", "4i", 0.4042, 0, 0.597], ["S", "2c", 0, 0, 0.5], ["S", "4i", 0.2014, 0, 0.3095], ["S", "4i", 0.3902, 0, 0.1028]], "relaxed_in": "r²SCAN", "starting_structure": "a calculated one from the Alexandria database"}, "values": {"unscreened_plasma_energy_of_free_electrons_eV": 4.21, "least_unscreened_plasma_energy_over_polarisations_eV": 3.15, "polarisation_of_plasmon_and_onset": "in the direction in which the crystal conducts best", "lowest_plasmon_eV": 2.73, "interband_onset_eV": null, "width_of_clear_window_above_plasmon_eV": 1.16, "reflectance_percent": {"450 nm": 20, "550 nm": 65, "633 nm": 78, "650 nm": 79}, "permittivity_at_633_nm": {"ε1": -5.8, "ε2": 2.3}, "dip_in_reflectance": {"wavelength_nm": 390, "reflectance_percent": 4}, "interband_ε2": {"0.5 eV": 61, "0.75 eV": 45, "1 eV": 20, "1.25 eV": 8.3, "1.5 eV": 4.6, "2 eV": 1.9, "3 eV": 0.92, "5 eV": 3.4}, "plasmonic_quality_−ε1/ε2_at_633_nm": 2.5, "colour_CIELAB": {"L*": 84, "a*": -4, "b*": 48, "C*": 48}, "sunlight_absorbed_by_an_opaque_piece_percent": 31, "daylight_through_a_10_nm_film_percent": 79, "width_of_hyperbolic_range_eV": 0.1, "absorption_of_a_small_sphere_in_water_um2_per_um3": {"400 to 700 nm": 55, "700 to 1350 nm": 5.1}, "mean_interband_ε2_from_800_to_2500_nm": 24}, "ground_state": {"method": "r²SCAN", "program": "dft", "energy_above_hull_meV_per_atom": 24, "magnetic_order": "none"}, "notes_on_the_results": {"notes": ["The free electrons' plasma energy is 4.21 eV (5.1 along b, 4.1 at 8° from a and 3.2 nearly perpendicular to the ab plane). The plasmon is given for light polarised in the direction in which the crystal conducts best. With the transitions between bands, the lowest plasmon lies at 2.73 eV, where that polarisation's ε₁ rises through zero and ε₂, with the free electrons' part, is 0.94.", "For light polarised in the direction in which the crystal conducts best, the ε₂ of the transitions between bands is already over 1 at 0.3 eV, the lowest energy that is looked at, so no onset is given. But it falls under 1 higher up. Counting only energies below 5 eV, it stays there longest from 2.28 eV, and that stretch ends at 3.89 eV. It stays under 1 from the plasmon up to 3.89 eV, which is a clear window of 1.16 eV.", "At 633 nm, depending on the polarisation, the reflectance runs from 74 to 81%, a contrast of 7 points.", "Between 0.5 and 5 eV, a small sphere of it in water absorbs with its most prominent peak at 2.17 eV, where its cross-section for each volume is 134 μm² per μm³ and ε is −3.2 + 1.3i for the polarisation that absorbs most. The sphere's plasmon needs ε₁ near −3.5 and a small ε₂.", "From 0.55 eV to 0.65 eV the crystal is hyperbolic: ε₁ is negative for one polarisation and positive for another, and in both larger in size than ε₂. The loss matters least at 0.60 eV, where ε is −99 + 38i along b and 40 + 32i nearly perpendicular to the ab plane. Its lower end is set by the positive ε₁, and just beyond it ε is 24 + 24i nearly perpendicular to the ab plane. Its upper end is set by the positive ε₁, and just beyond it ε is 51 + 53i nearly perpendicular to the ab plane."]}, "run_times": {"this_property": ["r²SCAN single point with independent-particle optics (10 atoms, 288 k-points, 132 bands, k·p interpolation between the k-points): 52 s on 16 vCPUs (AMD EPYC)."]}}